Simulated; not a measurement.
{"formula": "Cu8Se3S3", "space_group": "R-3m", "property": "plasma frequency and Fermi velocity", "method": {"name": "r²SCAN", "program": "The DFT code and BoltzTraP2 26.3.1", "known_error": "In our tests on 28 metals, its plasma frequencies missed the measured ones by 13% in the median and were mostly too high, most of all in the magnets Fe and FeSn, at 1.7 and 2.6 times the measured."}, "notes": ["BoltzTraP2 interpolated the bands from 670 irreducible k-points. The sums over the Fermi surface are at 300 K, without spin–orbit coupling. The plasma frequency is Drude's, unscreened. All electrons are taken to have one mean free path λ, which isn't calculated. Correlations that make electrons heavier are left out."], "values": {"plasma_frequency_eV": 2.03, "rms_fermi_velocity_1e5_m_per_s": 3.33, "resistivity_times_mean_free_path_1e-16_ohm_m2": 43.9, "lowest_plasma_frequency_eV": 1.97, "highest_plasma_frequency_eV": 2.05, "resistivity_times_mean_free_path_along_best_axis_1e-16_ohm_m2": 43.1, "resistivity_times_mean_free_path_along_worst_axis_1e-16_ohm_m2": 45.6}, "structure": {"cell": {"a": 6.976, "c": 17.342}, "sites": [["Cu", "6c", 0, 0, 0.2475], ["Cu", "18h", 0.1564, 0.8436, 0.0782], ["Se", "9d", 0.5, 0, 0.5], ["S", "3a", 0, 0, 0], ["S", "6c", 0, 0, 0.3757]], "relaxed_in": "r²SCAN", "starting_structure": "a calculated one from the Alexandria database"}, "ground_state": {"method": "r²SCAN", "program": "dft", "energy_above_hull_meV_per_atom": 75, "magnetic_order": "none"}, "notes_on_the_results": {"notes": ["The plasma frequency is 2.05 eV in the ab plane and 1.97 along c, with a root mean square of 2.03. On their own k-mesh, these sums have 0.25 states per eV and atom at the Fermi level.", "The resistivity times λ is 43.1 × 10⁻¹⁶ Ω m² in the ab plane and 45.6 along c, with a harmonic mean of 43.9."]}, "run_times": {"this_property": ["r²SCAN single point with band energies, 7 runs (14 atoms, 6×6×6 k-mesh): from 7 s (bands at 44 k-points) to 66 s (bands at 670 k-points) on 16 vCPUs, summing to 3.2 min.", "BoltzTraP2, band interpolation and Boltzmann transport, 4 runs (14 atoms, 6 bands): from 3 s (231 irreducible k-points) to 6 s (670 irreducible k-points) on 4 vCPUs, summing to 17 s.", "Together these used 52 vCPU-minutes."]}}